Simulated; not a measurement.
{"formula": "TaSb2", "space_group": "C2/m", "property": "Bader charges", "method": {"name": "r²SCAN, with Bader's analysis of the density", "program": "our DFT code", "known_error": "In our tests on over 100 crystals, our DFT code's and VASP's mean charges of an element differed by 0.01 e in the median, and by about 0.3 e at most, in perchlorates, where our DFT code's match a calculation with all the electrons."}, "notes": ["Sites are numbered by element in the order of the structure's list, and are given only where an element's atoms differ by 0.05 e or more.", "A Bader charge is not an oxidation state: in a salt it's usually smaller, and in an alloy it also counts how the atoms share the space.", "Our own script averages the atoms' charges, and gives any maximum of the density on a bond between two like atoms of a non-metal or metalloid to those atoms.", "Electrons between the atoms, as in an electride, count as an atom's unless the density has a maximum there.", "The values leave out spin–orbit coupling."], "values": {"mean_charges_e": {"Ta": 0.99, "Sb": -0.49}, "charges_of_unlike_sites_e": {"Sb1": -0.36, "Sb2": -0.63}, "mean_basin_volumes_Å3": {"Ta": 16.3, "Sb": 26.0}}, "structure": {"cell": {"a": 10.272, "b": 3.69, "c": 8.356, "beta": 120.48}, "sites": [["Ta", "4i", 0.151, 0, 0.1893], ["Sb", "4i", 0.1483, 0, 0.5347], ["Sb", "4i", 0.4048, 0, 0.11]], "relaxed_in": "r²SCAN", "starting_structure": "a calculated one from the Materials Project"}, "ground_state": {"method": "r²SCAN", "program": "our DFT code", "energy_above_hull_meV_per_atom": 0, "magnetic_order": "none"}, "run_times": {"this_property": ["Our DFT code, r²SCAN single point with Bader charges (6 atoms, 756 k-points): 31 s on 4 vCPUs (AMD EPYC)."]}}